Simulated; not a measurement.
{"formula": "Sc7Mg2", "space_group": "P-31m", "property": "orbital make-up of the electronic states", "method": {"name": "r²SCAN, with Löwdin's projections of the states", "program": "our DFT code", "known_error": "In our tests on 61 crystals, our DFT code and VASP agreed within 0.05 eV on a centre and 1 point on a share nine times in ten, but another choice of orbitals often changes a share by 10 to 60% of itself, and typically moves a centre by 0.1 eV, or by 0.3 for an early metal's d and 0.7 for a metal's p."}, "notes": ["Our DFT code projects the states on free atoms' orbitals, made orthogonal by Löwdin's method, and our own script averages over energy, so counts and shares are approximate.", "A shell's centre is the mean energy of the middle 80% of its filled states, over all its element's atoms, and its marks are the means around their 10% and 90% points. Its count includes its share of the bonds, so a formally empty shell has one too.", "Energies are from the Fermi level, and states are counted down to −17 eV. A shell may have gaps between its marks, so its centre is a mean and needn't be a level. Weight in a distant band can pull a mark far out, and the centre too.", "Densities of states are of both spins, and are converged to about 5%, except beside narrow peaks and in dips. Those at the Fermi level are averaged over about 0.1 eV, so beside a steep edge they take in its tail.", "The rest of the states lies in shells that aren't named, such as most elements' outer s, or in no orbital, as between the atoms. Most metals' empty p shells aren't projected on, so their neighbours' counts and shares take in part of that weight.", "The d shell of Sc is wide enough to take in part of the neighbours' states, so its weight in the filled states and at the Fermi level can be too high.", "The remaining notes are on the crystal's structure and ground state.", "r²SCAN can give a metal moments that are too large, or that the real one lacks, and can choose the wrong order."], "structure": {"cell": {"a": 5.653, "c": 8.027}, "sites": [["Sc", "1a", 0, 0, 0], ["Sc", "6k", 0.3313, 0, 0.338], ["Mg", "2c", "1/3", "2/3", 0]], "relaxed_in": "r²SCAN", "starting_structure": "a calculated one from the Alexandria database"}, "values": {"filled_shells": {"Sc 3d": {"electrons_per_atom": 1.9, "centre_eV": -0.96, "lower_mark_eV": -2.2, "upper_mark_eV": -0.2}}, "states_at_the_fermi_level_per_eV_per_atom": 0.89, "mean_states_per_eV_per_atom_in_ranges_from_the_fermi_level": {"−1.5 to 0 eV": 1.0, "−0.3 to 0 eV": 0.8, "0 to 0.3 eV": 1.21, "0 to 1.5 eV": 1.47}, "shares_at_the_fermi_level_percent": {"Sc 3d": 83, "the rest": 17}, "states_at_the_fermi_level_per_eV_per_atom_of_its_element": {"Sc 3d": 0.95}}, "ground_state": {"method": "r²SCAN", "program": "our DFT code", "energy_above_hull_meV_per_atom": 66, "magnetic_order": "ferrimagnetic"}, "notes_on_the_results": {"notes": ["Within 1.5 eV of the Fermi level the density of states, per eV and atom and averaged over about 0.1 eV, is highest (1.93) at +0.45 eV. Within 1.5 eV of the Fermi level it is lowest (0.70) at −1.40 eV."]}, "run_times": {"this_property": ["Our DFT code, r²SCAN single point with density of states (9 atoms, 245 k-points, 1,568-point k-mesh for the density of states, spin-polarised): 31 s on 16 vCPUs (AMD EPYC)."]}}